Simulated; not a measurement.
{"formula": "CuAu3Al2", "space_group": "C2/m", "property": "orbital make-up of the electronic states", "method": {"name": "r²SCAN, with Löwdin's projections of the states", "program": "our DFT code", "known_error": "In our tests on 61 crystals, our DFT code and VASP agreed within 0.05 eV on a centre and 1 point on a share nine times in ten, but another choice of orbitals often changes a share by 10 to 60% of itself, and typically moves a centre by 0.1 eV, or by 0.3 for an early metal's d and 0.7 for a metal's p."}, "notes": ["Our DFT code projects the states on free atoms' orbitals, made orthogonal by Löwdin's method, and our own script averages over energy, so counts and shares are approximate.", "A shell's centre is the mean energy of the middle 80% of its filled states, over all its element's atoms, and its marks are the means around their 10% and 90% points. Its count includes its share of the bonds, so a formally empty shell has one too.", "Energies are from the Fermi level, and states are counted down to −12 eV, or −17 for Al 3p. A shell may have gaps between its marks, so its centre is a mean and needn't be a level. Weight in a distant band can pull a mark far out, and the centre too.", "Densities of states are of both spins, and are converged to about 5%, except beside narrow peaks and in dips. Those at the Fermi level are averaged over about 0.1 eV, so beside a steep edge they take in its tail.", "These states are calculated without spin–orbit coupling, which would split Au 5d."], "caution": "Some of these results are doubtful; see the notes after them.", "values": {"filled_shells": {"Cu 3d": {"electrons_per_atom": 9.8, "centre_eV": -2.66, "lower_mark_eV": -4.4, "upper_mark_eV": -1.8}, "Au 5d": {"electrons_per_atom": 9.6, "centre_eV": -5.37, "lower_mark_eV": -6.9, "upper_mark_eV": -3.5}, "Al 3p": {"electrons_per_atom": 2.4, "centre_eV": -4.54, "lower_mark_eV": -8.4, "upper_mark_eV": -0.8}}, "states_at_the_fermi_level_per_eV_per_atom": 0.27, "mean_states_per_eV_per_atom_in_ranges_from_the_fermi_level": {"−1.5 to 0 eV": 0.34, "−0.3 to 0 eV": 0.28, "0 to 0.3 eV": 0.26, "0 to 1.5 eV": 0.21}, "shares_at_the_fermi_level_percent": {"Al 3p": 36, "Au 5d": 11, "Cu 3d": 8, "the rest": 45}, "states_at_the_fermi_level_per_eV_per_atom_of_its_element": {"Cu 3d": 0.14, "Au 5d": 0.061, "Al 3p": 0.29}}, "structure": {"cell": {"a": 11.956, "b": 4.807, "c": 7.27, "beta": 114.16}, "sites": [["Cu", "4i", 0.12, 0, 0.1201], ["Au", "4i", 0.04, 0, 0.7231], ["Au", "4i", 0.3062, 0, 0.9408], ["Au", "4i", 0.3569, 0, 0.3852], ["Al", "4i", 0.1914, 0, 0.5294], ["Al", "4i", 0.4663, 0, 0.7858]], "relaxed_in": "r²SCAN", "starting_structure": "a calculated one from the Alexandria database"}, "ground_state": {"method": "r²SCAN", "program": "our DFT code", "energy_above_hull_meV_per_atom": 43, "magnetic_order": "none"}, "notes_on_the_results": {"notes": ["Within 1.5 eV of the Fermi level the density of states, per eV and atom and averaged over about 0.1 eV, is highest (0.39) at the lower end of that range. Within 1.5 eV of the Fermi level it is lowest (0.17) at +1.00 eV.", "The rest of the states lies in shells that aren't named, such as most elements' outer s, or in no orbital, as between the atoms. At the Fermi level it is so large that the named shells are a poor description. Most metals' empty p shells aren't projected on, so their neighbours' counts and shares take in part of that weight."]}, "run_times": {"this_property": ["Our DFT code, r²SCAN single point with density of states (12 atoms, 384 k-points, 2,250-point k-mesh for the density of states): 55 s on 16 vCPUs (AMD EPYC)."]}}